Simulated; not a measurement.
{"formula": "Ca2LaNbO6", "space_group": "R3", "property": "point defect", "of": {"defect": "Li on Ca's site", "site": ["Ca", "3a", 0, 0, 0.4956]}, "method": {"name": "r²SCAN supercell at one k-point, searched from several starting structures in PBEsol, corrected for its size, and set against HSE06's band edges", "program": "VASP 6.6.1, with our DFT code for the band edges and the permittivity, and pydefect 0.10.1 for the correction", "known_error": "Twenty-four acceptors' levels were 0.26 eV from measured ones on average, and mostly too deep; formation energies were 0.5 eV off for Schottky and Frenkel pairs, nearly all in halides, and a like calculation of neutral oxygen vacancies was 0.8 eV off."}, "notes": ["Only the nearest neighbours are listed, so longer bonds may be left out.", "The remaining notes are on the crystal's structure and ground state.", "The crystal lies 60 meV per atom above another structure of this formula, one built by analogy with a form of Ca₂NdNbO₆, in space group Pc.", "In a wide-gap oxide of Ti, V, Nb, Ta, Mo or W, the gap in r²SCAN is typically 0 to 15% below the measured edge of absorption, by our tests."], "caution": "Some of these results are doubtful; see the notes after them.", "values": {"stable_charges": null, "transition_levels": null, "formation_energy_with_fermi_level_at_valence_band_top_eV": null, "formation_energy_with_fermi_level_in_mid_gap_eV": null}, "structure": {"cell": {"a": 5.771, "c": 14.967}, "sites": [["Ca", "3a", 0, 0, 0], ["Ca", "3a", 0, 0, 0.4956], ["La", "3a", 0, 0, 0.2241], ["Nb", "3a", 0, 0, 0.71], ["O", "9b", 0.0163, 0.3926, 0.4383], ["O", "9b", 0.066, 0.6712, 0.2839]], "relaxed_in": "r²SCAN", "starting_structure": "a calculated one from the Alexandria database"}, "ground_state": {"method": "r²SCAN", "program": "our DFT code", "energy_above_hull_meV_per_atom": 60, "magnetic_order": "none"}, "notes_on_the_results": {"notes": ["Charges from +3 to −1 were calculated, in a supercell of 60 atoms whose images lie 10.1 Å apart. There, at one mean-value k-point, away from Γ, VASP relaxed 17 defect structures with PBEsol, and then, with r²SCAN, the best at each charge that the defect held. A relaxation stops, often at its first step in the second functional, once it is predicted to gain under 4 meV more in the first or 8 meV in the second, and that gain is counted. One that runs out of steps may have up to 50 meV left. The size correction (after Kumagai and Oba) uses a static permittivity of 21. Of two sites it is on the one that is lowest at a charge of −1, by 0.08 eV in PBEsol. Its other charges were started only there, and on another site its levels may differ.", "The band edges are HSE06's, by our DFT code, 5.3 eV apart. Aligned by the mean electrostatic potential, HSE06's valence-band top lies 0.71 eV below r²SCAN's, and its conduction-band bottom 0.42 eV above r²SCAN's, whose gap is 4.20 eV with the supercell's settings. Unless it is said below, a deep level stays put while those edges move, so its depth changes by that edge's shift.", "The defect's levels aren't settled, since at a charge of +3 and +2 the whole cell rearranged. Started from the same rearrangement, the perfect supercell gains nothing that matters in PBEsol, so the rearrangement is the defect's own, and reaches too far for this cell.", "The study goes on without counting those runs of the defect, so none of the numbers below is settled. That leaves no calculated state at a charge of +3 and +2, though one there may be stable. It may lie far lower, so any formation energy below may be far too high, and any charge beyond those that were calculated is a guess. As the Fermi level rises through the gap, the defect's charge goes from 0 to −1. (0/−1) lies 1.07 eV above the valence-band top and 4.26 eV below the conduction-band bottom: its hole traps itself on a pair of O that were 2.66 Å apart. That comes from the closed shell's own orbital, counted from the band edge, which avoids the self-interaction that spreads such a carrier. This level moves with that edge, so HSE06's shift is no part of its depth. A missing state could only deepen the acceptor level.", "At a charge of −1, it has 4 O at 2.03 to 2.57 Å, where Ca had 6 O at 2.39 Å (of which 2 O are now 2.67 to 2.71 Å away), and lies 0.5 Å off the site. At a charge of 0 the defect has the trapped hole. It is shared by two O, which close from 2.66 to 2.29 Å and hold 43% and 41% of its orbital.", "Formation energy, not settled: 0.13 eV with the Fermi level in mid-gap (1.73 eV at the valence-band top and −2.53 eV at the conduction-band bottom), under the conditions of growth that favour the defect most, with chemical potentials, counted from the elements at 0 K, of −2.64 eV for Li and −5.34 eV for Ca, in equilibrium with O₂ gas at 1000 K and 1 bar, solid CaO from the Materials Project, solid Ca₄Nb₂O₉ from the Materials Project and solid Li₃NbO₄ from the Materials Project. Where the energy is below zero, the defect would form until it had moved the Fermi level. These energies put the crystal 56 meV per atom above its competing phases of other formulas, so it is taken as level with them, which narrows the chemical potentials' range or fixes them.", "At a charge of 0 the defect can capture an electron from the conduction-band bottom, which frees 4.26 eV. Its luminescence isn't settled, since its levels aren't, so these numbers are only for information. The atoms then move, by 2.7 amu^½ Å in mass-weighted distance, and give 1.34 eV to phonons, so the emission peaks at 2.91 eV. Of that relaxation, 0.37 eV is the correction for the cell's size, mostly for the ions' polarisation beyond it. The motion and its forces are only those within the cell. By the forces that set off that motion, the phonons' mean energy is 60 meV, and so the Huang–Rhys factor is 23. That makes the band 0.67 eV wide at half its height in the cold, and 0.74 eV at 300 K. The two states' parabolas cross 1.6 eV up, which is the classical barrier to capture without light. Any error in HSE06's gap passes into these energies.", "At a charge of +3 and +2 at least one starting structure didn't settle, or rearranged the whole cell, and is left out.", "These further numbers aren't settled. States at a charge of +3 and +2 aren't counted, since the whole cell rearranged. If they are counted, then by r²SCAN's own states, at +3, +2, +1 and −1, without the trapped one, (+2/−1) lies 0.69 eV above the valence-band top, and the uncounted state at a charge of +3 misses being stable by 1.12 eV. A carrier in a wide orbital is counted from its band edge there, and moves with it from r²SCAN to HSE06. The energy of so spread a hole depends on the cell. At its one k-point, the perfect crystal's highest filled level lies 0.09 eV below the valence-band top."]}, "run_times": {"this_property": ["Our DFT code, r²SCAN single point (10 atoms, 4×4×4 k-mesh): 8 s on 4 vCPUs (AMD EPYC).", "Our DFT code, HSE06 single point with band energies (10 atoms, 50 k-points, bands at 6 k-points): 46 s on 16 vCPUs (AMD EPYC).", "Our DFT code, r²SCAN single point with band energies (10 atoms, 5×5×5 k-mesh, bands at 4 k-points): 9 s on 4 vCPUs (AMD EPYC).", "Our DFT code, r²SCAN DFPT Γ-point phonons, permittivity and Born charges with their ground state (10 atoms, 4×4×4 k-mesh, further k-points of its own for the field's response): 19 s on 16 vCPUs (AMD EPYC).", "pydefect, finite-size charge corrections, 27 runs: 2 to 4 s each on 4 vCPUs (Intel Xeon), summing to 64 s.", "Its runs, timed or not, include those on the perfect crystal, and any on an element, but not those behind its hull of competing phases."]}}